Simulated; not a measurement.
{"formula": "BaInAl", "space_group": "Pnma", "property": "relaxed structure and formation energy", "method": {"name": "r²SCAN", "program": "dft", "known_error": "On alloys and other crystals with few anions or none in our tests, it missed measured formation enthalpies by 0.05 eV per atom and volumes by 1.5% on average. Its competing phases and elements may have used any of our builds. Put on one zero, their energies agreed within 0.13 meV per atom in nine of ten, but about one magnetic run in fifty ended in another state."}, "notes": ["A learned potential took the relaxation's first steps, and DFT finished it. No distortion of lower symmetry was looked for, except any that an order of spins or orbitals brings, so the crystal may be unstable against one.", "The hull is built from a list of measured and predicted phases of these elements, in the same method. Most of those were relaxed by a learned potential and then loosely by DFT, which in a few left the potential's cell as it was.", "The states at the Fermi level are averaged over about 0.1 eV.", "The formation energy is relative to bcc Ba, tetragonal In and fcc Al."], "values": {"formation_energy_eV_per_atom": -0.463, "energy_above_hull_meV_per_atom": 13, "cohesive_energy_eV_per_atom": 3.14, "band_gap_eV": 0.0, "states_at_fermi_level_per_eV_per_atom": 0.14, "unenhanced_sommerfeld_coefficient_mJ_per_K2_per_mol_of_atoms": 0.34, "density_g_per_cm3": 5.17, "volume_Å3_per_atom": 29.87, "magnetic_order": "none", "dimensions_of_bonding": 3, "is_polar": false, "nearest_neighbours_Å": {"In–Al": 2.91, "Ba–Al": 3.44}, "neighbours": {"Ba": "6 Al at 3.44 to 3.89 Å, 6 In at 3.46 to 3.83 Å and 2 Ba at 4.09 Å", "In": "4 Al (1 at 2.91, 2 at 2.96 and 1 at 3.00 Å) and 6 Ba at 3.46 to 3.83 Å", "Al": "4 In (1 at 2.91, 2 at 2.96 and 1 at 3.00 Å) and 6 Ba at 3.44 to 3.89 Å"}, "lowest_mixture_of_other_formulas": [{"formula": "BaIn2", "space_group": "Imma", "share_of_atoms": 0.5, "formation_energy_eV_per_atom": -0.655, "structure_is_from": "the Materials Project"}, {"formula": "Ba21Al40", "space_group": "P31m", "share_of_atoms": 0.462, "formation_energy_eV_per_atom": -0.298, "structure_is_from": "the Materials Project"}, {"formula": "BaAl4", "space_group": "I4/mmm", "share_of_atoms": 0.038, "formation_energy_eV_per_atom": -0.28, "structure_is_from": "the Materials Project"}], "energy_above_that_mixture_meV_per_atom": 13}, "structure": {"cell": {"a": 8.532, "b": 5.113, "c": 8.217}, "sites": [["Ba", "4c", 0.0026, 0.25, 0.1942], ["In", "4c", 0.1779, 0.25, 0.5917], ["Al", "4c", 0.3259, 0.25, 0.9107]], "relaxed_in": "r²SCAN", "before_relaxation": {"source": "a calculated one from the Alexandria database", "space_group": "Pnma", "cell": {"a": 8.524, "b": 5.14, "c": 8.303}, "sites": [["Ba", "4c", 0.0033, 0.25, 0.1948], ["In", "4c", 0.1794, 0.25, 0.591], ["Al", "4c", 0.3235, 0.25, 0.9113]]}}, "notes_on_the_results": {"notes": ["Another structure of this formula, one from Alexandria in space group C2/m, lies 3 meV per atom below the crystal, which counts as a tie, and has nearly the same volume.", "No moments survive from a start with parallel spins.", "It has no gap, as the valence and conduction bands overlap, by at least 0.59 eV."]}, "run_times": {"relaxation_and_ground_state": ["The learned potential PET-MAD, first guess at the structure, which DFT may not use (12 atoms): 12 s on 4 vCPUs (AMD EPYC).", "r²SCAN single point, 3 runs (12 atoms): from 11 s (90 k-points, light settings) to 37 s (90 k-points, spin-polarised, light settings) on 4 vCPUs (Intel Xeon), summing to 64 s.", "r²SCAN single point (12 atoms, 250 k-points): 4 s on 16 vCPUs (AMD EPYC).", "r²SCAN relaxation (12 atoms, 120 k-points, 5 steps): 9 s on 16 vCPUs (AMD EPYC).", "r²SCAN single point with band energies, 2 runs (12 atoms, 128 k-points): 15 s (bands at 116 k-points) and 31 s (bands at 392 k-points) on 16 vCPUs (AMD EPYC).", "r²SCAN single point with band energies (12 atoms, 128 k-points, bands at 11 k-points): 18 s on 4 vCPUs (Intel Xeon).", "Together these used 22 vCPU-minutes."]}}